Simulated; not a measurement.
{"formula": "KYHg2F8", "space_group": "Pmmm", "property": "Bader charges", "method": {"name": "r²SCAN, with Bader's analysis of the density", "program": "our DFT code", "known_error": "In our tests on over 100 crystals, our DFT code's and VASP's mean charges of an element differed by 0.01 e in the median, and by about 0.3 e at most, in perchlorates, where our DFT code's match a calculation with all the electrons."}, "notes": ["Sites are numbered by element in the order of the structure's list, and are given only where an element's atoms differ by 0.05 e or more.", "A Bader charge is not an oxidation state: in a salt it's usually smaller, and in an alloy it also counts how the atoms share the space.", "Our own script averages the atoms' charges, and gives any maximum of the density on a bond between two like atoms of a non-metal or metalloid to those atoms.", "The values leave out spin–orbit coupling.", "The remaining notes are on the crystal's structure and ground state.", "The gap of a halide in r²SCAN is typically 25 to 35% too narrow, by our tests.", "With spin–orbit coupling a gap in r²SCAN is usually too narrow, so it needn't be nearer the real one than the gap without."], "structure": {"cell": {"a": 3.974, "b": 5.644, "c": 7.902}, "sites": [["K", "1a", 0, 0, 0], ["Y", "1c", 0, 0, 0.5], ["Hg", "2t", 0.5, 0.5, 0.2398], ["F", "2o", 0.5, 0.272, 0], ["F", "2p", 0.5, 0.2242, 0.5], ["F", "4u", 0, 0.2545, 0.2832]], "relaxed_in": "r²SCAN", "starting_structure": "a calculated one from the Alexandria database"}, "values": {"mean_charges_e": {"K": 0.89, "Y": 2.41, "Hg": 1.37, "F": -0.76}, "charges_of_unlike_sites_e": {"F1": -0.72, "F2": -0.79, "F3": -0.76}, "mean_basin_volumes_Å3": {"K": 16.7, "Y": 12.1, "Hg": 18.0, "F": 13.9}}, "ground_state": {"method": "r²SCAN", "program": "our DFT code", "energy_above_hull_meV_per_atom": 44, "magnetic_order": "none"}, "run_times": {"this_property": ["Our DFT code, r²SCAN single point with Bader charges (12 atoms, 210 k-points): 23 s on 4 vCPUs (Intel Xeon)."]}}